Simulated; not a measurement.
{"formula": "ZrSe3", "space_group": "P2_1/m", "property": "the gap and the moments in a hybrid functional", "method": {"name": "a hybrid functional, starting from the crystal as relaxed in r²SCAN+rVV10", "program": "dft", "settings": {"hybrid": "B3LYP"}, "run_in": "B3LYP", "as_run": ["The DFT code calculated the crystal as relaxed in r²SCAN+rVV10, with no atom moved, in B3LYP, which has 20% exact exchange at every range, with parameters fitted to molecules."], "in_general": "Bands and any moments are made self-consistent in the hybrid from the ground state's magnetic order, with atoms held and without spin–orbit coupling. The less a crystal screens, the more exact exchange it needs. In our tests against 125 nonmagnetic solids' measured gaps, HSE06 was mostly nearer where PBE0 gave under 5 eV, which averaged 0.5 too wide. PBE0 was nearer above. Beyond 6.5 eV both fell short. The DFT code gives the levels and the moments, and our own scripts find the band edges among them."}, "notes": ["The DFT code calculated the crystal as relaxed in r²SCAN+rVV10, with no atom moved, in B3LYP, which has 20% exact exchange at every range, with parameters fitted to molecules."], "structure": {"cell": {"a": 5.438, "b": 3.762, "c": 9.494, "beta": 97.56}, "sites": [["Zr", "2e", 0.2144, 0.25, 0.3435], ["Se", "2e", 0.0446, 0.25, 0.8267], ["Se", "2e", 0.6141, 0.25, 0.8326], ["Se", "2e", 0.737, 0.25, 0.4456]], "relaxed_in": "r²SCAN+rVV10", "starting_structure": "a measured one from the Crystallography Open Database"}, "values": {"band_gap_by_B3LYP_in_eV": 1.46}, "notes_on_the_results": {"notes": ["Band gap (B3LYP): 1.46 eV, indirect, from Γ to the zone-boundary point k = (0.5, 0, 0). The least direct gap is 1.79 eV, at the zone-boundary point k = (0.5, 0, 0). r²SCAN+rVV10's own gap is 0.61 eV, from a point near k = (0.1, 0, −0.01) to the zone-boundary point k = (0.5, 0, 0), and its least direct gap is 0.90 eV. Here k is in the reciprocal axes of the conventional cell."]}, "run_times": {"this_calculation": ["B3LYP single point (8 atoms, 80 k-points): 32 s on 16 vCPUs (AMD EPYC).", "B3LYP single point with band energies (8 atoms, 80 k-points, bands at 6 k-points): 2.1 min on 16 vCPUs (Intel Xeon).", "Together these used 42 vCPU-minutes."]}}